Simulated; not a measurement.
{"formula": "Mg2GeSiN4", "space_group": "Pmn2_1", "property": "point defect", "of": {"defect": "interstitial H"}, "method": {"name": "HSE06 supercell at one k-point, with the atoms held where r²SCAN left them after a search in PBEsol, and corrected for its size", "program": "VASP 6.6.1, with our DFT code for the band gap and the permittivities, and pydefect 0.10.1 for the correction", "known_error": "Hydrogen's levels were 0.09 eV from measured ones on average in eight semiconductors, though in wide gaps it came out deep where a shallow state is also seen."}, "notes": ["Charges from +1 to −1 were calculated, in a supercell of 64 atoms whose images lie 9.8 Å apart. There, at one mean-value k-point, away from Γ, VASP relaxed eleven defect structures with PBEsol, and then, with r²SCAN, the best at each charge that the defect held. A relaxation stops, often at its first step in the second functional, once it is predicted to gain under 4 meV more in the first or 8 meV in the second, and that gain is counted. One that runs out of steps may have up to 50 meV left. The size correction (after Kumagai and Oba) uses a static permittivity of 7.2 to 9.1 by axis.", "Only its likeliest places were calculated, so a lower one may have been missed. Only the nearest neighbours are listed, so longer bonds may be left out.", "The remaining notes are on the crystal's structure and ground state.", "The gap in r²SCAN is typically 20 to 30% too narrow, by our tests."], "caution": "Some of these results are doubtful; see the notes after them.", "structure": {"cell": {"a": 6.137, "b": 5.701, "c": 5.083}, "sites": [["Mg", "4b", 0.2497, 0.1688, 0], ["Ge", "2a", 0, 0.3494, 0.4904], ["Si", "2a", 0, 0.657, 0.99], ["N", "2a", 0, 0.377, 0.1261], ["N", "2a", 0, 0.6393, 0.6487], ["N", "4b", 0.2395, 0.8121, 0.0858]], "relaxed_in": "r²SCAN", "starting_structure": "a calculated one from the Alexandria database"}, "values": {"host_band_gap_eV": 3.97, "stable_charges": [1, -1], "transition_levels": [{"charges": "+1/-1", "above_valence_band_eV": 2.81, "below_conduction_band_eV": 1.16}]}, "ground_state": {"method": "r²SCAN", "program": "our DFT code", "energy_above_hull_meV_per_atom": 55, "magnetic_order": "none"}, "notes_on_the_results": {"notes": ["VASP then ran HSE06 on four of the defect's structures and on the perfect cell, with the atoms held. Those are the states that were stable in r²SCAN or might become so, and the hybrid hasn't tested any other charge. The valence-band top is the perfect cell's highest level, moved by r²SCAN's step from its k-point to the true top, and the gap of 4.0 eV is HSE06's by our DFT code.", "As the Fermi level rises through the gap, the defect's charge goes from +1 to −1. (+1/−1) lies 2.81 eV above the valence-band top and 1.16 eV below the conduction-band bottom. It takes more than one electron at once (negative U), and there the charge 0 lies 1.10 eV higher by a hydrogen-like estimate.", "Counting from the valence-band top, the study from r²SCAN's energies, in the same gap, has (+1/−1) at 2.78 eV.", "At a charge of +1, it has 1 N at 1.07 Å. At a charge of −1, it has 1 Ge at 1.79 Å and 2 Mg at 1.96 Å.", "HSE06 often makes so wide a gap too narrow, by a few tenths of an eV or, in the widest, by over 2 eV, so levels may lie further from one edge or both than is given, and one just inside the true gap may be missed."]}, "run_times": {"this_property": ["Our DFT code, r²SCAN single point (16 atoms, 54 k-points): 10 s on 4 vCPUs (Intel Xeon 6975P-C).", "Our DFT code, HSE06 single point (16 atoms, 36 k-points): 36 s on 16 vCPUs (Intel Xeon).", "Our DFT code, r²SCAN single point with band energies (16 atoms, 108 k-points, bands at 4 k-points): 10 s on 4 vCPUs (AMD EPYC 9R45).", "Our DFT code, r²SCAN DFPT Γ-point phonons, permittivity and Born charges with their ground state (16 atoms, 54 k-points, further k-points of its own for the field's response): 78 s on 4 vCPUs (AMD EPYC 9R45).", "pydefect, finite-size charge corrections, 19 runs: 2 to 3 s each on 4 vCPUs, summing to 44 s.", "Its runs, timed or not, include those on the perfect crystal, and the semilocal search for the defect's structures."]}}